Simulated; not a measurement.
{"formula": "Co3Ni2Ir3", "space_group": "C2/m", "property": "magnetic moments under pressure", "method": {"name": "r²SCAN, from cells of slightly less and more volume with the shape and atoms relaxed, at 0 K", "program": "dft", "known_error": "In our tests of r²SCAN on three strongly magnetic metals, the net moment's fall with pressure was within 12% of the measured one in two of them, but three times too small in YFe₂, and in 29 crystals whose d ln m/d ln V was 1 or more, another meta-GGA found no magnetic order in half, and typically differed by a factor of two in the rest."}, "notes": ["The values leave out spin–orbit coupling.", "The remaining notes are on the crystal's structure and ground state.", "r²SCAN puts the magnetic metals Cr, Fe and Co too low in energy beside many of their compounds, so one that has been made can seem unstable, most of all where that element is among its competing phases.", "r²SCAN can give a metal moments that are too large, or that the real one lacks, and can choose the wrong order."], "structure": {"cell": {"a": 16.887, "b": 2.634, "c": 4.432, "beta": 93.43}, "sites": [["Co", "2a", 0, 0, 0], ["Co", "4i", 0.1279, 0, 0.3728], ["Ni", "4i", 0.2507, 0, 0.7416], ["Ir", "2d", 0, 0.5, 0.5], ["Ir", "4i", 0.3719, 0, 0.1223]], "relaxed_in": "r²SCAN", "starting_structure": "a calculated one from the Alexandria database"}, "values": {"log_moment_slope_with_log_volume": 1.95, "hydrostatic_bulk_modulus_GPa": 222}, "ground_state": {"method": "r²SCAN", "program": "dft", "energy_above_hull_meV_per_atom": 84, "magnetic_order": "ferromagnetic"}, "notes_on_the_results": {"notes": ["With 2% less and more volume (steps of 0.02 in ln V), and the shape and atoms relaxed, in the same magnetic order, the pressure changes by +4.53 and −4.35 GPa, which is a bulk modulus of 222 GPa. Each 1% of volume changes a by 0.35%, b by 0.27% and c by 0.38%, and the angles too.", "The integral of the spin density's size, which is 1.31 μB per atom, changes by −4.51% when squeezed and by +3.28% when stretched, so d ln m/d ln V is 1.95. The net moment changes by −0.434 and +0.314 μB per formula unit."]}, "run_times": {"this_property": ["r²SCAN relaxation in a fixed cell, 9 runs (8 atoms, 960 k-points, spin-polarised): from 32 s (1 step) to 1.7 min (4 steps) on 16 vCPUs (Intel Xeon), summing to 10 min."]}}